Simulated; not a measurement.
{"formula": "V2CoIr9", "space_group": "P4/mmm", "property": "plasma frequency and Fermi velocity", "method": {"name": "r²SCAN", "program": "The DFT code and BoltzTraP2 26.3.1", "known_error": "In our tests on 28 metals, its plasma frequencies missed the measured ones by 13% in the median and were mostly too high, most of all in the magnets Fe and FeSn, at 1.7 and 2.6 times the measured."}, "notes": ["BoltzTraP2 interpolated the bands from 2825 irreducible k-points. The sums over the Fermi surface are at 300 K, without spin–orbit coupling. The plasma frequency is Drude's, unscreened. All electrons are taken to have one mean free path λ, which isn't calculated. Correlations that make electrons heavier are left out.", "These are the figures of the magnetic order that is given, and can change much with that order.", "The remaining notes are on the crystal's structure and ground state.", "r²SCAN puts the magnetic metals Cr, Fe and Co too low in energy beside many of their compounds, so one that has been made can seem unstable, most of all where that element is among its competing phases.", "r²SCAN can give a metal moments that are too large, or that the real one lacks, and can choose the wrong order."], "values": {"plasma_frequency_eV": 4.66, "rms_fermi_velocity_1e5_m_per_s": 4.48, "resistivity_times_mean_free_path_1e-16_ohm_m2": 11.2, "lowest_plasma_frequency_eV": 3.29, "highest_plasma_frequency_eV": 5.21, "resistivity_times_mean_free_path_along_best_axis_1e-16_ohm_m2": 8.79, "resistivity_times_mean_free_path_along_worst_axis_1e-16_ohm_m2": 24.4}, "structure": {"cell": {"a": 3.802, "c": 11.411}, "sites": [["V", "2g", 0, 0, 0.3295], ["Co", "1a", 0, 0, 0], ["Ir", "1c", 0.5, 0.5, 0], ["Ir", "2e", 0, 0.5, 0.5], ["Ir", "2h", 0.5, 0.5, 0.3338], ["Ir", "4i", 0, 0.5, 0.1686]], "relaxed_in": "r²SCAN", "starting_structure": "a calculated one from the Alexandria database"}, "ground_state": {"method": "r²SCAN", "program": "dft", "energy_above_hull_meV_per_atom": 23, "magnetic_order": "antiferromagnetic"}, "notes_on_the_results": {"notes": ["The plasma frequency is 5.21 eV in the ab plane and 3.29 along c, with a root mean square of 4.66. On their own k-mesh, these sums have 0.57 states per eV and atom at the Fermi level.", "The resistivity times λ is 8.79 × 10⁻¹⁶ Ω m² in the ab plane and 24.4 along c, with a harmonic mean of 11.2."]}, "run_times": {"this_property": ["r²SCAN single point with band energies, 33 runs (24 atoms, 324 k-points, spin-polarised): from 37 s (bands at 42 k-points) to 3.8 min (bands at 160 k-points) on 16 vCPUs, summing to 65 min.", "BoltzTraP2, band interpolation and Boltzmann transport, 6 runs (24 atoms): from 8 s (62 bands, 42 irreducible k-points) to 1.9 min (64 bands, 2,825 irreducible k-points) on 4 vCPUs, summing to 2.9 min.", "Together these used 18 vCPU-hours."]}}